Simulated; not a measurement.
{"formula": "NbSe2", "space_group": "P-3m1", "property": "lattice thermal conductivity", "of": {"temperature_K": 300}, "method": {"name": "the phonons' Boltzmann equation by relaxation times, with three-phonon and isotope scattering but none by electrons, and wave-like tunnelling between branches, on forces from r²SCAN+rVV10", "program": "The DFT code and phono3py 4.13, with our own scripts for the force constants", "known_error": "In our tests near 300 K, some in PBEsol, crystals that were too anharmonic for this method or had imaginary modes came out at 0.3 to 4 times the measured value."}, "notes": ["The supercells' electrons are smeared by 0.2 eV, which weakens any anomaly that comes from the Fermi surface.", "Wavevectors q are in the reciprocal axes of the conventional cell."], "caution": "Some of these results are doubtful; see the notes after them.", "structure": {"cell": {"a": 3.486, "c": 6.28}, "sites": [["Nb", "1a", 0, 0, 0], ["Se", "2d", "1/3", "2/3", 0.2626]], "relaxed_in": "r²SCAN+rVV10", "starting_structure": "a calculated one from the Materials Project"}, "values": {"conductivity_W_per_m_K": null}, "ground_state": {"method": "r²SCAN+rVV10", "program": "dft", "energy_above_hull_meV_per_atom": 47, "magnetic_order": "none"}, "notes_on_the_results": {"notes": ["The conductivity isn't settled, since the fitted force constants give imaginary phonons, among them one of 53i cm⁻¹ at q = (0, 1/4, 1/4) (in the Brillouin zone of P-3m1), with 72% of its kinetic energy on Nb and 28% on Se. That may be the fit's error or a real instability.", "With the imaginary modes simply left out, phono3py gives 1.1 W/(m K) at 300 K, as a mean over directions, with principal values from 0.43 to 1.4. That is by relaxation times and tunnelling, and without four-phonon scattering. It may be far off, and counts as no value. In our test in DFT, five real crystals with modes of up to 110i cm⁻¹ came out at 0.3 to 1.9 times their measured conductivities.", "In r²SCAN+rVV10 the crystal has no gap, or one of under 0.1 eV. Heat that electrons carry, which is most of a good metal's, is left out, and so is their scattering of phonons. In our test, InAs, InSb and black phosphorus, whose calculated gaps are under 0.1 eV, came within 13% of their measured conductivities. Cu, TiC and θ-TaN came within 15% of the lattice's part in published calculations that have that scattering, but W was 4 times as high. Al was about 2 to 3.5 times as high as published even without it. TiN, HfN, TaC and NbC, which were checked for their high values, were 4 to 9 times as high as published lattice parts.", "A separate calculation of its harmonic spectrum, by frozen waves, found no imaginary mode at its own wavevectors.", "The remaining notes are on the crystal's structure and ground state.", "The crystal lies 47 meV per atom above another structure of this formula, a measured one (COD 1539310) in space group P6_3/mmc."]}, "run_times": {"this_property": ["Drawing of randomly displaced supercells: 1 s on 4 vCPUs (AMD EPYC).", "r²SCAN+rVV10 single point, 100 runs: from 11 s (18 atoms, 48 k-points) to 54 s (30 atoms, 72 k-points) on 16 vCPUs (AMD EPYC), summing to 33 min.", "phono3py, harmonic phonons, after a fit of force constants to given forces (3 atoms, 5,733 q-points): 8 s on 16 vCPUs (AMD EPYC).", "phono3py, phonon Boltzmann transport by relaxation times with three-phonon scattering, after a fit of force constants to given forces (3 atoms, 5,733 q-points): 4.3 min on 16 vCPUs (Intel Xeon).", "Together these used 9.9 vCPU-hours."]}}